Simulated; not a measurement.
{"material": "amorphous Ba₀.₉La₀.₁O₁.₀₅ on GaN", "family": "amorphous insulators on GaN and silicon carbide", "design": {"channel": "GaN", "host": "Ba", "guest": "La", "share": 0.1, "nitrogen": 0}, "what": "one periodic stack of amorphous Ba₀.₉La₀.₁O₁.₀₅ and GaN(0001), with two interfaces", "formula": "Ba41Ga120La4H18N120O56", "method": "Quenched from the melt with the learned potential PET-MAD, and partly relaxed in r²SCAN with the channel's inner planes held. The barriers use this stack's line-up, HSE06 edges for the channel, and dielectric-dependent PBE0 edges for the vibrating glass. The channel is two mirrored halves, whose backs are capped with hydrogen and face each other across a gap.", "check_against_measurements": {"summary": "Barriers for holes were compared with 18 photoemission values from three groups, mostly of simple oxides on GaN. A change of insulator within one group's values was 0.63 eV off, against 1.03 eV for predicting no change, but among the metal oxides alone it was hardly better than predicting no change. Barriers for electrons failed the same check (1.6 eV off, no better than no change), and oxynitrides, the interface's own dipole and the other properties are unchecked.", "properties": {"barrier for holes": {"bar": "missed, with an error in a change of 0.63 eV, where 0.5 was allowed and predicting no change gives 1.03", "least_change_taken_as_resolved": "0.65 eV"}}, "failed": {"barrier for electrons": "an error in a change of 1.63 eV, against a bar of 0.50 and 1.60 for predicting no change"}}, "known_limit": "Against 12 measured cases on GaN and SiC, ten of this method's conduction edges were within about 0.8 eV, as often high as low. MgO's was about 3 eV too low, and that of an oxide of Al and Ti 1.5 eV too high. So a change in the barrier for electrons between insulators was no better than predicting none.", "caveats": ["By our own rule, a cell is partly crystallised if its cations' strongest Bragg peak is over half a perfect crystal's. Glassy ones have 0.15 to 0.4 of it, and some lie between.", "The hybrid's gaps of these glasses can miss those of real films by about 2 eV either way. Silica's is 9.9 eV against a measured 8.9 (Afanas'ev and Stesmans, 2000), and MgO's barriers on GaN are 2.3 eV for holes and 0.1 for electrons, against a measured 1.2 and 2.8 (Supardan and colleagues, 2019)."], "quench_ps": 13.8, "partly_crystallised": false, "strongest_bragg_peak_of_the_cations": 0.337, "barriers_ev": {"electrons": 0.898, "holes": -0.186}, "r2scan_gap_at_one_k_point_ev": 1.523, "largest_force_left_ev_angstrom": 0.107, "structure_from_learned_potential": {"lattice_angstrom": [[9.567, 5.524, 0.0], [-9.567, 5.524, 0.0], [0.0, 0.0, 53.906]], "sites_fractional": [["Ga", 0.0031, 0.507, 0.5236], ["Ga", 0.1673, 0.8533, 0.5226], ["Ga", 0.9918, 0.9952, 0.5104], ["Ga", 0.1807, 0.329, 0.5192], ["Ga", 0.3312, 0.6641, 0.5229], ["Ga", 0.3234, 0.1802, 0.5186], ["Ga", 0.4993, 0.5004, 0.5101], ["Ga", 0.6607, 0.836, 0.5225], ["Ga", 0.496, 0.0022, 0.5238], ["Ga", 0.6606, 0.3328, 0.5237], ["Ga", 0.8287, 0.6634, 0.5219], ["Ga", 0.8399, 0.1703, 0.5245], ["N", 0.1684, 0.6786, 0.5111], ["N", 0.3357, 0.0145, 0.5093], ["N", 0.1563, 0.1604, 0.5045], ["N", 0.3322, 0.5019, 0.5068], ["N", 0.4947, 0.8339, 0.5099], ["N", 0.4989, 0.3328, 0.5069], ["N", 0.6662, 0.671, 0.5084], ["N", 0.8263, 1.0, 0.5085], ["N", 0.6698, 0.1688, 0.5114], ["N", 0.8309, 0.4975, 0.5101], ["N", 0.9933, 0.828, 0.5078], ["N", 0.0103, 0.3385, 0.5112], ["Ga", 0.1667, 0.6681, 0.4739], ["Ga", 0.3342, 0.0009, 0.473], ["Ga", 0.1677, 0.1679, 0.4694], ["Ga", 0.3303, 0.5011, 0.4707], ["Ga", 0.4984, 0.8334, 0.4735], ["Ga", 0.5011, 0.3303, 0.4708], ["Ga", 0.6706, 0.6711, 0.4716], ["Ga", 0.8287, 0.0007, 0.4717], ["Ga", 0.6668, 0.1666, 0.4742], ["Ga", 0.833, 0.4986, 0.4736], ["Ga", 0.0001, 0.8294, 0.4713], ["Ga", 0.0003, 0.334, 0.4738], ["N", 0.0, 0.5, 0.4604], ["N", 0.1667, 0.8333, 0.4604], ["N", 0.0, 0.0, 0.4604], ["N", 0.1667, 0.3333, 0.4604], ["N", 0.3333, 0.6667, 0.4604], ["N", 0.3333, 0.1667, 0.4604], ["N", 0.5, 0.5, 0.4604], ["N", 0.6667, 0.8333, 0.4604], ["N", 0.5, 0.0, 0.4604], ["N", 0.6667, 0.3333, 0.4604], ["N", 0.8333, 0.6667, 0.4604], ["N", 0.8333, 0.1667, 0.4604], ["Ga", 0.0, 0.5, 0.4241], ["Ga", 0.1667, 0.8333, 0.4241], ["Ga", 0.0, 0.0, 0.4241], ["Ga", 0.1667, 0.3333, 0.4241], ["Ga", 0.3333, 0.6667, 0.4241], ["Ga", 0.3333, 0.1667, 0.4241], ["Ga", 0.5, 0.5, 0.4241], ["Ga", 0.6667, 0.8333, 0.4241], ["Ga", 0.5, 0.0, 0.4241], ["Ga", 0.6667, 0.3333, 0.4241], ["Ga", 0.8333, 0.6667, 0.4241], ["Ga", 0.8333, 0.1667, 0.4241], ["N", 0.1667, 0.6667, 0.4123], ["N", 0.3333, 1.0, 0.4123], ["N", 0.1667, 0.1667, 0.4123], ["N", 0.3333, 0.5, 0.4123], ["N", 0.5, 0.8333, 0.4123], ["N", 0.5, 0.3333, 0.4123], ["N", 0.6667, 0.6667, 0.4123], ["N", 0.8333, 1.0, 0.4123], ["N", 0.6667, 0.1667, 0.4123], ["N", 0.8333, 0.5, 0.4123], ["N", 0.0, 0.8333, 0.4123], ["N", 1.0, 0.3333, 0.4123], ["Ga", 0.1667, 0.6667, 0.376], ["Ga", 0.3333, 1.0, 0.376], ["Ga", 0.1667, 0.1667, 0.376], ["Ga", 0.3333, 0.5, 0.376], ["Ga", 0.5, 0.8333, 0.376], ["Ga", 0.5, 0.3333, 0.376], ["Ga", 0.6667, 0.6667, 0.376], ["Ga", 0.8333, 1.0, 0.376], ["Ga", 0.6667, 0.1667, 0.376], ["Ga", 0.8333, 0.5, 0.376], ["Ga", 0.0, 0.8333, 0.376], ["Ga", 1.0, 0.3333, 0.376], ["N", 0.0, 0.5, 0.3641], ["N", 0.1667, 0.8333, 0.3641], ["N", 0.0, 0.0, 0.3641], ["N", 0.1667, 0.3333, 0.3641], ["N", 0.3333, 0.6667, 0.3641], ["N", 0.3333, 0.1667, 0.3641], ["N", 0.5, 0.5, 0.3641], ["N", 0.6667, 0.8333, 0.3641], ["N", 0.5, 0.0, 0.3641], ["N", 0.6667, 0.3333, 0.3641], ["N", 0.8333, 0.6667, 0.3641], ["N", 0.8333, 0.1667, 0.3641], ["Ga", 0.0, 0.5, 0.3278], ["Ga", 0.1667, 0.8333, 0.3278], ["Ga", 0.0, 0.0, 0.3278], ["Ga", 0.1667, 0.3333, 0.3278], ["Ga", 0.3333, 0.6667, 0.3278], ["Ga", 0.3333, 0.1667, 0.3278], ["Ga", 0.5, 0.5, 0.3278], ["Ga", 0.6667, 0.8333, 0.3278], ["Ga", 0.5, 0.0, 0.3278], ["Ga", 0.6667, 0.3333, 0.3278], ["Ga", 0.8333, 0.6667, 0.3278], ["Ga", 0.8333, 0.1667, 0.3278], ["N", 0.1667, 0.6667, 0.3159], ["N", 0.3333, 1.0, 0.3159], ["N", 0.1667, 0.1667, 0.3159], ["N", 0.3333, 0.5, 0.3159], ["N", 0.5, 0.8333, 0.3159], ["N", 0.5, 0.3333, 0.3159], ["N", 0.6667, 0.6667, 0.3159], ["N", 0.8333, 1.0, 0.3159], ["N", 0.6667, 0.1667, 0.3159], ["N", 0.8333, 0.5, 0.3159], ["N", 0.0, 0.8333, 0.3159], ["N", 1.0, 0.3333, 0.3159], ["H", 0.3333, 1.0, 0.297], ["H", 0.1667, 0.1667, 0.297], ["H", 0.3333, 0.5, 0.297], ["H", 0.5, 0.8333, 0.297], ["H", 0.6667, 0.6667, 0.297], ["H", 0.6667, 0.1667, 0.297], ["H", 0.8333, 0.5, 0.297], ["H", 0.0, 0.8333, 0.297], ["H", 1.0, 0.3333, 0.297], ["Ga", 0.0055, 0.5101, 0.998], ["Ga", 0.1753, 0.8333, 0.0104], ["Ga", 0.982, 0.9774, 0.9994], ["Ga", 0.1621, 0.3279, 0.9988], ["Ga", 0.3561, 0.6676, 0.0005], ["Ga", 0.3254, 0.1586, 0.9972], ["Ga", 0.5012, 0.5151, 0.0036], ["Ga", 0.6542, 0.8156, 0.0021], ["Ga", 0.4967, 0.9935, 0.9985], ["Ga", 0.6642, 0.3469, 0.9972], ["Ga", 0.8421, 0.6843, 0.9995], ["Ga", 0.8252, 0.164, 0.9969], ["N", 0.1803, 0.6666, 0.0114], ["N", 0.3389, 0.0047, 0.0128], ["N", 0.1537, 0.154, 0.0096], ["N", 0.3238, 0.4912, 0.0135], ["N", 0.503, 0.8379, 0.014], ["N", 0.4908, 0.3356, 0.0105], ["N", 0.6752, 0.6655, 0.0146], ["N", 0.8234, 0.9952, 0.0104], ["N", 0.6617, 0.1715, 0.0093], ["N", 0.8381, 0.5107, 0.0099], ["N", 0.0091, 0.8331, 0.0147], ["N", 0.9944, 0.3331, 0.0097], ["Ga", 0.1678, 0.6624, 0.0489], ["Ga", 0.3381, 0.0048, 0.0492], ["Ga", 0.1653, 0.165, 0.0469], ["Ga", 0.3313, 0.4982, 0.0491], ["Ga", 0.5001, 0.8345, 0.0492], ["Ga", 0.499, 0.333, 0.0473], ["Ga", 0.6682, 0.6667, 0.0499], ["Ga", 0.8321, 0.0006, 0.0475], ["Ga", 0.6666, 0.1678, 0.0466], ["Ga", 0.8335, 0.5013, 0.047], ["Ga", 0.9983, 0.8333, 0.0502], ["Ga", 0.9989, 0.3326, 0.0469], ["N", 0.0, 0.5, 0.0601], ["N", 0.1667, 0.8333, 0.0601], ["N", 0.0, 0.0, 0.0601], ["N", 0.1667, 0.3333, 0.0601], ["N", 0.3333, 0.6667, 0.0601], ["N", 0.3333, 0.1667, 0.0601], ["N", 0.5, 0.5, 0.0601], ["N", 0.6667, 0.8333, 0.0601], ["N", 0.5, 0.0, 0.0601], ["N", 0.6667, 0.3333, 0.0601], ["N", 0.8333, 0.6667, 0.0601], ["N", 0.8333, 0.1667, 0.0601], ["Ga", 0.0, 0.5, 0.0964], ["Ga", 0.1667, 0.8333, 0.0964], ["Ga", 0.0, 0.0, 0.0964], ["Ga", 0.1667, 0.3333, 0.0964], ["Ga", 0.3333, 0.6667, 0.0964], ["Ga", 0.3333, 0.1667, 0.0964], ["Ga", 0.5, 0.5, 0.0964], ["Ga", 0.6667, 0.8333, 0.0964], ["Ga", 0.5, 0.0, 0.0964], ["Ga", 0.6667, 0.3333, 0.0964], ["Ga", 0.8333, 0.6667, 0.0964], ["Ga", 0.8333, 0.1667, 0.0964], ["N", 0.1667, 0.6667, 0.1082], ["N", 0.3333, 1.0, 0.1082], ["N", 0.1667, 0.1667, 0.1082], ["N", 0.3333, 0.5, 0.1082], ["N", 0.5, 0.8333, 0.1082], ["N", 0.5, 0.3333, 0.1082], ["N", 0.6667, 0.6667, 0.1082], ["N", 0.8333, 1.0, 0.1082], ["N", 0.6667, 0.1667, 0.1082], ["N", 0.8333, 0.5, 0.1082], ["N", 0.0, 0.8333, 0.1082], ["N", 1.0, 0.3333, 0.1082], ["Ga", 0.1667, 0.6667, 0.1445], ["Ga", 0.3333, 1.0, 0.1445], ["Ga", 0.1667, 0.1667, 0.1445], ["Ga", 0.3333, 0.5, 0.1445], ["Ga", 0.5, 0.8333, 0.1445], ["Ga", 0.5, 0.3333, 0.1445], ["Ga", 0.6667, 0.6667, 0.1445], ["Ga", 0.8333, 1.0, 0.1445], ["Ga", 0.6667, 0.1667, 0.1445], ["Ga", 0.8333, 0.5, 0.1445], ["Ga", 0.0, 0.8333, 0.1445], ["Ga", 1.0, 0.3333, 0.1445], ["N", 0.0, 0.5, 0.1564], ["N", 0.1667, 0.8333, 0.1564], ["N", 0.0, 0.0, 0.1564], ["N", 0.1667, 0.3333, 0.1564], ["N", 0.3333, 0.6667, 0.1564], ["N", 0.3333, 0.1667, 0.1564], ["N", 0.5, 0.5, 0.1564], ["N", 0.6667, 0.8333, 0.1564], ["N", 0.5, 0.0, 0.1564], ["N", 0.6667, 0.3333, 0.1564], ["N", 0.8333, 0.6667, 0.1564], ["N", 0.8333, 0.1667, 0.1564], ["Ga", 0.0, 0.5, 0.1927], ["Ga", 0.1667, 0.8333, 0.1927], ["Ga", 0.0, 0.0, 0.1927], ["Ga", 0.1667, 0.3333, 0.1927], ["Ga", 0.3333, 0.6667, 0.1927], ["Ga", 0.3333, 0.1667, 0.1927], ["Ga", 0.5, 0.5, 0.1927], ["Ga", 0.6667, 0.8333, 0.1927], ["Ga", 0.5, 0.0, 0.1927], ["Ga", 0.6667, 0.3333, 0.1927], ["Ga", 0.8333, 0.6667, 0.1927], ["Ga", 0.8333, 0.1667, 0.1927], ["N", 0.1667, 0.6667, 0.2046], ["N", 0.3333, 1.0, 0.2046], ["N", 0.1667, 0.1667, 0.2046], ["N", 0.3333, 0.5, 0.2046], ["N", 0.5, 0.8333, 0.2046], ["N", 0.5, 0.3333, 0.2046], ["N", 0.6667, 0.6667, 0.2046], ["N", 0.8333, 1.0, 0.2046], ["N", 0.6667, 0.1667, 0.2046], ["N", 0.8333, 0.5, 0.2046], ["N", 0.0, 0.8333, 0.2046], ["N", 1.0, 0.3333, 0.2046], ["H", 0.3333, 1.0, 0.2235], ["H", 0.1667, 0.1667, 0.2235], ["H", 0.3333, 0.5, 0.2235], ["H", 0.5, 0.8333, 0.2235], ["H", 0.6667, 0.6667, 0.2235], ["H", 0.6667, 0.1667, 0.2235], ["H", 0.8333, 0.5, 0.2235], ["H", 0.0, 0.8333, 0.2235], ["H", 1.0, 0.3333, 0.2235], ["Ba", 0.5444, 0.3196, 0.8766], ["O", 0.0403, 0.5541, 0.9648], ["Ba", 0.4193, 0.381, 0.9484], ["O", 0.2948, 0.7416, 0.733], ["O", 0.2775, 0.2806, 0.5454], ["O", 0.0156, 0.241, 0.7245], ["Ba", 0.0621, 0.6246, 0.8808], ["O", 0.5642, 0.2765, 0.7241], ["O", 0.5723, 0.556, 0.8568], ["O", 0.9864, 0.695, 0.6191], ["La", 0.7218, 0.8103, 0.8719], ["O", 0.6786, 0.0083, 0.7129], ["O", 0.0905, 0.2412, 0.8402], ["O", 0.6534, 0.647, 0.7863], ["O", 0.3254, 0.1911, 0.6211], ["Ba", 0.81, 0.7678, 0.6385], ["Ba", 0.4491, 0.8233, 0.6951], ["O", 0.137, 0.9981, 0.7368], ["La", 0.2092, 0.6968, 0.8165], ["O", 0.005, 0.5125, 0.5575], ["Ba", 0.6411, 0.1997, 0.6884], ["O", 0.5506, 0.7647, 0.9033], ["O", 0.3979, 0.8546, 0.6151], ["O", 0.3425, 0.1044, 0.8559], ["O", 0.3723, 0.439, 0.7352], ["Ba", 0.204, 0.8478, 0.9509], ["O", 0.1608, 0.917, 0.5541], ["Ba", 0.4854, 0.1019, 0.8155], ["O", 0.1296, 0.8353, 0.7948], ["O", 0.388, 0.0142, 0.6823], ["Ba", 0.9633, 0.507, 0.6456], ["O", 0.1053, 0.4169, 0.621], ["Ba", 0.9328, 0.9294, 0.5705], ["O", 0.3602, 0.2316, 0.7947], ["O", 0.6485, 0.3777, 0.9646], ["O", 0.842, 0.7298, 0.7215], ["Ba", 0.2044, 0.4502, 0.7023], ["Ba", 0.593, 0.1622, 0.9424], ["Ba", 0.8804, 0.1892, 0.8776], ["O", 0.8847, 0.9841, 0.9002], ["O", 0.9798, 0.5406, 0.8351], ["Ba", 0.3445, 0.6328, 0.637], ["O", 0.8132, 0.6736, 0.5553], ["La", 0.4846, 0.4054, 0.6436], ["O", 0.5348, 0.6412, 0.6685], ["La", 0.0158, 0.3651, 0.944], ["O", 0.4581, 0.9315, 0.9664], ["O", 0.6762, 0.9689, 0.8526], ["Ba", 0.3821, 0.1508, 0.5762], ["O", 0.8728, 0.1564, 0.5573], ["O", 0.612, 0.3369, 0.556], ["Ba", 0.1101, 0.0218, 0.8254], ["O", 0.6674, 0.8326, 0.5562], ["Ba", 0.6491, 0.9925, 0.5876], ["Ba", 0.1574, 0.2176, 0.7605], ["O", 0.2819, 0.6979, 0.8577], ["Ba", 0.0804, 0.7818, 0.7022], ["Ba", 0.0962, 0.1753, 0.6378], ["O", 0.8758, 0.8289, 0.9748], ["Ba", 0.722, 0.8913, 0.9397], ["Ba", 0.6142, 0.5417, 0.7045], ["Ba", 0.9112, 0.8178, 0.7655], ["Ba", 0.3503, 0.5371, 0.8877], ["Ba", 0.772, 0.5879, 0.8234], ["O", 0.6989, 0.2671, 0.7916], ["Ba", 0.3128, 0.9365, 0.7593], ["O", 0.3685, 0.3166, 0.9048], ["O", 0.0384, 0.9434, 0.671], ["Ba", 0.4037, 0.639, 0.7637], ["O", 0.1764, 0.6519, 0.6708], ["O", 0.3201, 0.608, 0.5554], ["Ba", 0.8993, 0.9826, 0.7056], ["O", 0.6722, 0.4198, 0.6641], ["O", 0.2832, 0.3282, 0.6709], ["O", 0.2104, 0.5029, 0.7972], ["O", 0.8776, 0.9766, 0.6124], ["Ba", 0.2313, 0.7572, 0.5778], ["O", 0.21, 0.8685, 0.9069], ["Ba", 0.6863, 0.8887, 0.8078], ["Ba", 0.7865, 0.1644, 0.7491], ["Ba", 0.168, 0.0698, 0.8944], ["Ba", 0.9544, 0.3232, 0.8118], ["Ba", 0.8182, 0.5085, 0.5843], ["Ba", 0.5361, 0.5743, 0.5681], ["O", 0.6614, 0.1893, 0.8965], ["O", 0.1865, 0.3529, 0.9651], ["O", 0.3193, 0.1271, 0.9638], ["Ba", 0.0975, 0.3641, 0.5756], ["Ba", 0.2481, 0.9327, 0.6412], ["O", 0.8951, 0.052, 0.7786], ["Ba", 0.3383, 0.4037, 0.8245], ["O", 0.8193, 0.1556, 0.9623], ["O", 0.8665, 0.8284, 0.8378], ["O", 0.4317, 0.859, 0.7961], ["O", 0.4688, 0.9866, 0.5572], ["Ba", 0.4542, 0.9301, 0.8808], ["O", 0.5913, 0.5577, 0.6112], ["Ba", 0.5715, 0.3834, 0.7661], ["O", 0.0768, 0.4292, 0.9043], ["O", 0.5076, 0.6626, 0.979], ["Ba", 0.3064, 0.1693, 0.7031]]}, "structure_after_r2scan": {"lattice_angstrom": [[9.567, 5.524, 0.0], [-9.567, 5.524, 0.0], [0.0, 0.0, 53.906]], "sites_fractional": [["Ga", 0.0026, 0.5035, 0.5235], ["Ga", 0.1679, 0.8497, 0.5228], ["Ga", 0.9923, 0.9941, 0.5113], ["Ga", 0.1802, 0.3275, 0.5193], ["Ga", 0.3312, 0.6622, 0.5231], ["Ga", 0.3239, 0.1786, 0.5189], ["Ga", 0.499, 0.4984, 0.511], ["Ga", 0.6607, 0.8331, 0.5224], ["Ga", 0.4974, 0.9999, 0.5238], ["Ga", 0.6611, 0.3308, 0.5234], ["Ga", 0.8291, 0.6611, 0.522], ["Ga", 0.8403, 0.1673, 0.5244], ["N", 0.1684, 0.6761, 0.511], ["N", 0.336, 0.0127, 0.5095], ["N", 0.1564, 0.1587, 0.5047], ["N", 0.3322, 0.5, 0.5068], ["N", 0.495, 0.8317, 0.5097], ["N", 0.499, 0.3313, 0.5069], ["N", 0.6665, 0.6684, 0.5083], ["N", 0.8262, 0.9974, 0.5083], ["N", 0.6707, 0.1671, 0.5112], ["N", 0.8314, 0.4958, 0.5099], ["N", 0.994, 0.827, 0.508], ["N", 0.01, 0.3362, 0.5108], ["Ga", 0.1668, 0.668, 0.4741], ["Ga", 0.3344, 0.0011, 0.4733], ["Ga", 0.1673, 0.1674, 0.4697], ["Ga", 0.3308, 0.5011, 0.471], ["Ga", 0.4985, 0.8332, 0.4736], ["Ga", 0.501, 0.3305, 0.4711], ["Ga", 0.6702, 0.6705, 0.4719], ["Ga", 0.8291, 0.0004, 0.4719], ["Ga", 0.667, 0.1663, 0.4743], ["Ga", 0.833, 0.4985, 0.4736], ["Ga", 0.0, 0.8295, 0.4717], ["Ga", 0.0005, 0.3338, 0.4739], ["N", 0.0, 0.5, 0.4604], ["N", 0.1667, 0.8333, 0.4604], ["N", 0.0, 0.0, 0.4604], ["N", 0.1667, 0.3333, 0.4604], ["N", 0.3333, 0.6667, 0.4604], ["N", 0.3333, 0.1667, 0.4604], ["N", 0.5, 0.5, 0.4604], ["N", 0.6667, 0.8333, 0.4604], ["N", 0.5, 0.0, 0.4604], ["N", 0.6667, 0.3333, 0.4604], ["N", 0.8333, 0.6667, 0.4604], ["N", 0.8333, 0.1667, 0.4604], ["Ga", 0.0, 0.5, 0.4241], ["Ga", 0.1667, 0.8333, 0.4241], ["Ga", 0.0, 0.0, 0.4241], ["Ga", 0.1667, 0.3333, 0.4241], ["Ga", 0.3333, 0.6667, 0.4241], ["Ga", 0.3333, 0.1667, 0.4241], ["Ga", 0.5, 0.5, 0.4241], ["Ga", 0.6667, 0.8333, 0.4241], ["Ga", 0.5, 0.0, 0.4241], ["Ga", 0.6667, 0.3333, 0.4241], ["Ga", 0.8333, 0.6667, 0.4241], ["Ga", 0.8333, 0.1667, 0.4241], ["N", 0.1667, 0.6667, 0.4123], ["N", 0.3333, 1.0, 0.4123], ["N", 0.1667, 0.1667, 0.4123], ["N", 0.3333, 0.5, 0.4123], ["N", 0.5, 0.8333, 0.4123], ["N", 0.5, 0.3333, 0.4123], ["N", 0.6667, 0.6667, 0.4123], ["N", 0.8333, 1.0, 0.4123], ["N", 0.6667, 0.1667, 0.4123], ["N", 0.8333, 0.5, 0.4123], ["N", 0.0, 0.8333, 0.4123], ["N", 1.0, 0.3333, 0.4123], ["Ga", 0.1667, 0.6667, 0.376], ["Ga", 0.3333, 1.0, 0.376], ["Ga", 0.1667, 0.1667, 0.376], ["Ga", 0.3333, 0.5, 0.376], ["Ga", 0.5, 0.8333, 0.376], ["Ga", 0.5, 0.3333, 0.376], ["Ga", 0.6667, 0.6667, 0.376], ["Ga", 0.8333, 1.0, 0.376], ["Ga", 0.6667, 0.1667, 0.376], ["Ga", 0.8333, 0.5, 0.376], ["Ga", 0.0, 0.8333, 0.376], ["Ga", 1.0, 0.3333, 0.376], ["N", 0.0, 0.5, 0.3641], ["N", 0.1667, 0.8333, 0.3641], ["N", 0.0, 0.0, 0.3641], ["N", 0.1667, 0.3333, 0.3641], ["N", 0.3333, 0.6667, 0.3641], ["N", 0.3333, 0.1667, 0.3641], ["N", 0.5, 0.5, 0.3641], ["N", 0.6667, 0.8333, 0.3641], ["N", 0.5, 0.0, 0.3641], ["N", 0.6667, 0.3333, 0.3641], ["N", 0.8333, 0.6667, 0.3641], ["N", 0.8333, 0.1667, 0.3641], ["Ga", 0.0, 0.5, 0.3278], ["Ga", 0.1667, 0.8333, 0.3278], ["Ga", 0.0, 0.0, 0.3278], ["Ga", 0.1667, 0.3333, 0.3278], ["Ga", 0.3333, 0.6667, 0.3278], ["Ga", 0.3333, 0.1667, 0.3278], ["Ga", 0.5, 0.5, 0.3278], ["Ga", 0.6667, 0.8333, 0.3278], ["Ga", 0.5, 0.0, 0.3278], ["Ga", 0.6667, 0.3333, 0.3278], ["Ga", 0.8333, 0.6667, 0.3278], ["Ga", 0.8333, 0.1667, 0.3278], ["N", 0.1667, 0.6667, 0.3159], ["N", 0.3333, 1.0, 0.3159], ["N", 0.1667, 0.1667, 0.3159], ["N", 0.3333, 0.5, 0.3159], ["N", 0.5, 0.8333, 0.3159], ["N", 0.5, 0.3333, 0.3159], ["N", 0.6667, 0.6667, 0.3159], ["N", 0.8333, 1.0, 0.3159], ["N", 0.6667, 0.1667, 0.3159], ["N", 0.8333, 0.5, 0.3159], ["N", 0.0, 0.8333, 0.3159], ["N", 1.0, 0.3333, 0.3159], ["H", 0.3333, 1.0, 0.297], ["H", 0.1667, 0.1667, 0.297], ["H", 0.3333, 0.5, 0.297], ["H", 0.5, 0.8333, 0.297], ["H", 0.6667, 0.6667, 0.297], ["H", 0.6667, 0.1667, 0.297], ["H", 0.8333, 0.5, 0.297], ["H", 0.0, 0.8333, 0.297], ["H", 1.0, 0.3333, 0.297], ["Ga", 0.0058, 0.5098, 0.9979], ["Ga", 0.1756, 0.8339, 0.0094], ["Ga", 0.9833, 0.9778, 0.9992], ["Ga", 0.163, 0.3289, 0.9988], ["Ga", 0.3556, 0.6683, 0.0001], ["Ga", 0.3263, 0.1593, 0.9974], ["Ga", 0.5017, 0.5159, 0.0029], ["Ga", 0.654, 0.8156, 0.0014], ["Ga", 0.4963, 0.9929, 0.9987], ["Ga", 0.6647, 0.3464, 0.997], ["Ga", 0.8428, 0.6843, 0.9993], ["Ga", 0.8267, 0.1644, 0.9968], ["N", 0.1801, 0.6671, 0.0115], ["N", 0.3389, 0.0048, 0.013], ["N", 0.1546, 0.1549, 0.0098], ["N", 0.3252, 0.493, 0.0134], ["N", 0.5033, 0.8369, 0.014], ["N", 0.4918, 0.3367, 0.0104], ["N", 0.676, 0.6664, 0.0143], ["N", 0.8241, 0.9946, 0.0102], ["N", 0.6624, 0.1712, 0.0094], ["N", 0.8384, 0.5105, 0.0099], ["N", 0.0096, 0.8333, 0.0147], ["N", 0.9955, 0.3338, 0.0099], ["Ga", 0.1681, 0.6629, 0.0486], ["Ga", 0.3375, 0.0042, 0.049], ["Ga", 0.1651, 0.165, 0.0468], ["Ga", 0.3315, 0.4985, 0.0488], ["Ga", 0.5003, 0.8343, 0.0491], ["Ga", 0.499, 0.3334, 0.0471], ["Ga", 0.6682, 0.6668, 0.0495], ["Ga", 0.8317, 0.0002, 0.0472], ["Ga", 0.6665, 0.1678, 0.0464], ["Ga", 0.8335, 0.5014, 0.0468], ["Ga", 0.9987, 0.8333, 0.05], ["Ga", 0.9989, 0.3328, 0.0467], ["N", 0.0, 0.5, 0.0601], ["N", 0.1667, 0.8333, 0.0601], ["N", 0.0, 0.0, 0.0601], ["N", 0.1667, 0.3333, 0.0601], ["N", 0.3333, 0.6667, 0.0601], ["N", 0.3333, 0.1667, 0.0601], ["N", 0.5, 0.5, 0.0601], ["N", 0.6667, 0.8333, 0.0601], ["N", 0.5, 0.0, 0.0601], ["N", 0.6667, 0.3333, 0.0601], ["N", 0.8333, 0.6667, 0.0601], ["N", 0.8333, 0.1667, 0.0601], ["Ga", 0.0, 0.5, 0.0964], ["Ga", 0.1667, 0.8333, 0.0964], ["Ga", 0.0, 0.0, 0.0964], ["Ga", 0.1667, 0.3333, 0.0964], ["Ga", 0.3333, 0.6667, 0.0964], ["Ga", 0.3333, 0.1667, 0.0964], ["Ga", 0.5, 0.5, 0.0964], ["Ga", 0.6667, 0.8333, 0.0964], ["Ga", 0.5, 0.0, 0.0964], ["Ga", 0.6667, 0.3333, 0.0964], ["Ga", 0.8333, 0.6667, 0.0964], ["Ga", 0.8333, 0.1667, 0.0964], ["N", 0.1667, 0.6667, 0.1082], ["N", 0.3333, 1.0, 0.1082], ["N", 0.1667, 0.1667, 0.1082], ["N", 0.3333, 0.5, 0.1082], ["N", 0.5, 0.8333, 0.1082], ["N", 0.5, 0.3333, 0.1082], ["N", 0.6667, 0.6667, 0.1082], ["N", 0.8333, 1.0, 0.1082], ["N", 0.6667, 0.1667, 0.1082], ["N", 0.8333, 0.5, 0.1082], ["N", 0.0, 0.8333, 0.1082], ["N", 1.0, 0.3333, 0.1082], ["Ga", 0.1667, 0.6667, 0.1445], ["Ga", 0.3333, 1.0, 0.1445], ["Ga", 0.1667, 0.1667, 0.1445], ["Ga", 0.3333, 0.5, 0.1445], ["Ga", 0.5, 0.8333, 0.1445], ["Ga", 0.5, 0.3333, 0.1445], ["Ga", 0.6667, 0.6667, 0.1445], ["Ga", 0.8333, 1.0, 0.1445], ["Ga", 0.6667, 0.1667, 0.1445], ["Ga", 0.8333, 0.5, 0.1445], ["Ga", 0.0, 0.8333, 0.1445], ["Ga", 1.0, 0.3333, 0.1445], ["N", 0.0, 0.5, 0.1564], ["N", 0.1667, 0.8333, 0.1564], ["N", 0.0, 0.0, 0.1564], ["N", 0.1667, 0.3333, 0.1564], ["N", 0.3333, 0.6667, 0.1564], ["N", 0.3333, 0.1667, 0.1564], ["N", 0.5, 0.5, 0.1564], ["N", 0.6667, 0.8333, 0.1564], ["N", 0.5, 0.0, 0.1564], ["N", 0.6667, 0.3333, 0.1564], ["N", 0.8333, 0.6667, 0.1564], ["N", 0.8333, 0.1667, 0.1564], ["Ga", 0.0, 0.5, 0.1927], ["Ga", 0.1667, 0.8333, 0.1927], ["Ga", 0.0, 0.0, 0.1927], ["Ga", 0.1667, 0.3333, 0.1927], ["Ga", 0.3333, 0.6667, 0.1927], ["Ga", 0.3333, 0.1667, 0.1927], ["Ga", 0.5, 0.5, 0.1927], ["Ga", 0.6667, 0.8333, 0.1927], ["Ga", 0.5, 0.0, 0.1927], ["Ga", 0.6667, 0.3333, 0.1927], ["Ga", 0.8333, 0.6667, 0.1927], ["Ga", 0.8333, 0.1667, 0.1927], ["N", 0.1667, 0.6667, 0.2046], ["N", 0.3333, 1.0, 0.2046], ["N", 0.1667, 0.1667, 0.2046], ["N", 0.3333, 0.5, 0.2046], ["N", 0.5, 0.8333, 0.2046], ["N", 0.5, 0.3333, 0.2046], ["N", 0.6667, 0.6667, 0.2046], ["N", 0.8333, 1.0, 0.2046], ["N", 0.6667, 0.1667, 0.2046], ["N", 0.8333, 0.5, 0.2046], ["N", 0.0, 0.8333, 0.2046], ["N", 1.0, 0.3333, 0.2046], ["H", 0.3333, 1.0, 0.2235], ["H", 0.1667, 0.1667, 0.2235], ["H", 0.3333, 0.5, 0.2235], ["H", 0.5, 0.8333, 0.2235], ["H", 0.6667, 0.6667, 0.2235], ["H", 0.6667, 0.1667, 0.2235], ["H", 0.8333, 0.5, 0.2235], ["H", 0.0, 0.8333, 0.2235], ["H", 1.0, 0.3333, 0.2235], ["Ba", 0.5698, 0.319, 0.8766], ["O", 0.0414, 0.555, 0.9649], ["Ba", 0.4189, 0.3759, 0.9476], ["O", 0.3138, 0.7237, 0.732], ["O", 0.2795, 0.2795, 0.5454], ["O", 0.0367, 0.2405, 0.724], ["Ba", 0.0793, 0.6229, 0.8798], ["O", 0.5912, 0.2846, 0.722], ["O", 0.5926, 0.5498, 0.8562], ["O", 0.0079, 0.6866, 0.6159], ["La", 0.7402, 0.8032, 0.8711], ["O", 0.7023, 0.0127, 0.7126], ["O", 0.1091, 0.2296, 0.8417], ["O", 0.6759, 0.6435, 0.785], ["O", 0.3411, 0.1761, 0.6208], ["Ba", 0.8181, 0.7592, 0.6398], ["Ba", 0.4742, 0.8229, 0.6944], ["O", 0.1575, 0.9929, 0.7354], ["La", 0.2268, 0.687, 0.816], ["O", 0.0031, 0.5043, 0.5572], ["Ba", 0.6663, 0.1999, 0.6876], ["O", 0.5681, 0.7604, 0.9023], ["O", 0.4107, 0.8414, 0.6141], ["O", 0.3722, 0.1075, 0.8546], ["O", 0.3947, 0.4296, 0.7344], ["Ba", 0.2042, 0.8493, 0.9494], ["O", 0.1621, 0.9104, 0.5542], ["Ba", 0.5012, 0.0991, 0.8135], ["O", 0.1436, 0.8223, 0.794], ["O", 0.4116, 0.0169, 0.6822], ["Ba", 0.9884, 0.5063, 0.6447], ["O", 0.1194, 0.4046, 0.6205], ["Ba", 0.934, 0.9239, 0.5709], ["O", 0.3744, 0.2257, 0.7936], ["O", 0.649, 0.3758, 0.9645], ["O", 0.8636, 0.7265, 0.7203], ["Ba", 0.2258, 0.4547, 0.7032], ["Ba", 0.5938, 0.1573, 0.9422], ["Ba", 0.9022, 0.1838, 0.8774], ["O", 0.9016, 0.9756, 0.8998], ["O", 0.9973, 0.5313, 0.8351], ["Ba", 0.3723, 0.6222, 0.6368], ["O", 0.814, 0.6678, 0.5553], ["La", 0.4983, 0.3867, 0.6424], ["O", 0.5689, 0.6644, 0.6686], ["La", 0.0184, 0.3667, 0.9435], ["O", 0.4541, 0.9294, 0.9669], ["O", 0.6979, 0.965, 0.8525], ["Ba", 0.3843, 0.1411, 0.5755], ["O", 0.8776, 0.1494, 0.5566], ["O", 0.6124, 0.335, 0.5556], ["Ba", 0.1234, 0.0131, 0.8229], ["O", 0.6675, 0.8249, 0.5558], ["Ba", 0.647, 0.9793, 0.5883], ["Ba", 0.176, 0.2107, 0.76], ["O", 0.2988, 0.6921, 0.8576], ["Ba", 0.1019, 0.7837, 0.7014], ["Ba", 0.1102, 0.1631, 0.6384], ["O", 0.8795, 0.8294, 0.9744], ["Ba", 0.7388, 0.8934, 0.9378], ["Ba", 0.6353, 0.5421, 0.7025], ["Ba", 0.9289, 0.8104, 0.7643], ["Ba", 0.3655, 0.5321, 0.8865], ["Ba", 0.793, 0.5817, 0.8222], ["O", 0.72, 0.2658, 0.791], ["Ba", 0.3259, 0.9167, 0.7584], ["O", 0.3867, 0.31, 0.9039], ["O", 0.0504, 0.9378, 0.6689], ["Ba", 0.4244, 0.6284, 0.7637], ["O", 0.201, 0.6549, 0.6696], ["O", 0.3195, 0.6038, 0.5551], ["Ba", 0.9192, 0.9814, 0.7054], ["O", 0.6996, 0.4213, 0.661], ["O", 0.3119, 0.3351, 0.6693], ["O", 0.2278, 0.4921, 0.7975], ["O", 0.8814, 0.9676, 0.6126], ["Ba", 0.2235, 0.7458, 0.5797], ["O", 0.228, 0.8701, 0.9058], ["Ba", 0.7045, 0.8813, 0.8073], ["Ba", 0.8091, 0.1659, 0.7493], ["Ba", 0.1883, 0.0697, 0.8901], ["Ba", 0.9704, 0.3122, 0.8122], ["Ba", 0.8199, 0.5028, 0.5846], ["Ba", 0.5344, 0.5655, 0.5682], ["O", 0.6811, 0.1827, 0.8979], ["O", 0.1873, 0.3526, 0.9652], ["O", 0.319, 0.1262, 0.9643], ["Ba", 0.1009, 0.3578, 0.5756], ["Ba", 0.2684, 0.9213, 0.6421], ["O", 0.9161, 0.0478, 0.7786], ["Ba", 0.3557, 0.3927, 0.8248], ["O", 0.8226, 0.1571, 0.9624], ["O", 0.8856, 0.8224, 0.8372], ["O", 0.4478, 0.8487, 0.795], ["O", 0.4747, 0.9849, 0.557], ["Ba", 0.476, 0.9285, 0.8798], ["O", 0.5827, 0.5509, 0.6115], ["Ba", 0.5891, 0.3814, 0.7645], ["O", 0.093, 0.4285, 0.9046], ["O", 0.5085, 0.6624, 0.9785], ["Ba", 0.3332, 0.175, 0.7035]]}, "definitions": "The barrier for holes is the channel's valence edge less the insulator's, and that for electrons is the insulator's conduction edge less the channel's. By our own rule, the glass's valence edge passes over one filled level for every 20 anions, which in oxides usually puts it 0.2 to 0.7 eV under the highest, and with nitrogen can put it further. Its conduction edge passes over up to as many empty levels that are spread over fewer than ten atoms.", "run_times": ["r²SCAN and HSE06 on the channel's crystal (4 atoms): 11 s on 16 vCPUs (Intel Xeon).", "melt, quench and vibrations of the glass with PET-MAD, 6 runs (88 atoms): 1,085 to 1,331 s each on 4 vCPUs (AMD EPYC).", "r²SCAN relaxation of the glass in the DFT code, 6 runs (88 atoms): 281 to 1,366 s each on 16 vCPUs (AMD EPYC, Intel Xeon).", "levels of the glass in the DFT code, once with HSE06 and twice with dielectric-dependent PBE0, 6 runs (88 atoms): 276 to 841 s each on 16 vCPUs (AMD EPYC, Intel Xeon).", "melt and quench of the insulator on the channel with PET-MAD, 10 runs (269 atoms): 839 to 2,371 s each on 16 vCPUs (AMD EPYC).", "r²SCAN relaxation of the stack in the DFT code, 10 runs (359 atoms): 612 to 1,349 s each on 16 vCPUs (AMD EPYC, Intel Xeon)."]}